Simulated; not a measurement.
{"material": "amorphous HfO₂ on In₂AsP", "family": "amorphous insulators on silicon, germanium and other cubic channels", "design": {"channel": "In2AsP", "host": "Hf", "guest": null, "share": 0.1, "nitrogen": 0}, "what": "one periodic stack of amorphous HfO₂ and In₂AsP(001), with two interfaces", "formula": "Hf48In48As20O108P20", "method": "A stack is periodic, with two abrupt interfaces on In₂AsP(001), and has no native oxide, interlayer, hydrogen or fixed charge. Both of the channel's faces end in In. The insulator has just enough extra anions to take the electrons of the faces' cut bonds. The channel is an unstrained, ordered cell of eight atoms, and not a random alloy. The insulator was melted and quenched between the faces by the learned potential PET-MAD, with every mass set to 25 u, under restraints that keep the channel whole, its back bonds free of anions, the anions apart and the film unpolarised. Then r²SCAN relaxed it for up to about eight steps at one k-point, with the channel's inner planes held, and lined up the two sides by the potentials at their atoms. The insulator's edges are medians over 6 cells of the glass alone, which PET-MAD quenched and r²SCAN relaxed. They are from PBE0 with 1/ε∞ of exact exchange, in one snapshot of PET-MAD's zero-point and 300 K vibrations. The channel's edges are HSE06's at r²SCAN's lattice, with the valence edge raised as spin–orbit coupling raises r²SCAN's. The code is our DFT code, but for the channel's lattice and spin–orbit shift and the glass's ε∞, which are VASP's.", "check_against_measurements": {"summary": "This method failed its check, against internal photoemission from one group on 12 channels and photoemission from seven groups on silicon. Between channels, a change in the insulator's conduction edge over the channel's valence edge was 0.68 eV off (root mean square), where 0.5 was allowed and predicting no change gives 0.70. A change of insulator was 0.69 eV off for electrons, against 0.64, and 0.87 for holes, against 0.92. Without silica, both were about twice as far off as predicting no change. Against internal photoemission, the conduction edges of insulators other than silica lay 0.5 eV too low on silicon, on average, and 0.5 eV too high on germanium. Barriers for holes were 0.7 eV too high on average, and Al₂O₃'s and HfO₂'s on silicon 0.9 to 2.3 eV too high. Nine of the alloy channels weren't compared, SiGe among them. The channel's gap, which the barrier for electrons subtracts, is unchecked, as are the density, the permittivity and the bonds.", "properties": {}}, "caveats": ["The potential feels no long-range field, and it sets where the ions near the interface end up, and so the interface's dipole. Melting eight pairs again in r²SCAN moved their mean barriers by up to 0.7 eV, and the standard errors leave that out.", "A stack has a gap if r²SCAN gives it over 0.3 eV at its one k-point. The others are averaged in, and the mean is unsound if they are the majority.", "By our own rule, a cell is partly crystallised if its cations' strongest Bragg peak is over half a perfect crystal's. Glassy ones have 0.15 to 0.4 of it, and some lie between.", "The hybrid's gaps of these glasses can miss those of real films by about 2 eV either way. Silica's is 9.9 eV against a measured 8.9 (Afanas'ev and Stesmans, 2000)."], "this_stack": {"electron_barrier_ev": 2.934, "hole_barrier_ev": 2.555, "r2scan_gap_at_one_k_point_ev": 1.515}, "mean_of_all_stacks": {"electron_barrier_ev": 2.99, "hole_barrier_ev": 2.499, "percent_with_a_gap": 100.0}, "partly_crystallised": false, "strongest_bragg_peak_of_the_cations": 0.203, "mean_atom_of_the_channel_faces": {"bonds_to_insulator_anions": 2.438, "bonds_to_insulator_cations": 0.0, "bonds_along_the_face": 0.0, "share_with_under_four_bonds": 0.0}, "largest_force_left_ev_angstrom": 0.082, "quench_ps": 13.8, "structure_from_learned_potential": {"lattice_angstrom": [[12.012, 0.0, 0.0], [0.0, 12.012, 0.0], [0.0, 0.0, 31.551]], "sites_fractional": [["In", 0.9996, 0.9802, 0.4839], ["In", 0.2696, 0.2722, 0.4659], ["In", 0.0368, 0.5177, 0.4879], ["In", 0.2588, 0.7398, 0.4657], ["In", 0.5424, 0.0081, 0.4817], ["In", 0.7872, 0.2928, 0.4738], ["In", 0.494, 0.496, 0.4802], ["In", 0.7279, 0.7377, 0.482], ["P", 0.1297, 0.3948, 0.4275], ["As", 0.3964, 0.1218, 0.4313], ["P", 0.1297, 0.8789, 0.4314], ["As", 0.3906, 0.6162, 0.4223], ["P", 0.6297, 0.3818, 0.4313], ["As", 0.8868, 0.126, 0.4343], ["P", 0.6314, 0.8739, 0.4291], ["As", 0.8846, 0.6295, 0.4377], ["In", 0.0106, 0.2556, 0.3832], ["In", 0.2533, 0.0062, 0.3825], ["In", 0.0021, 0.7511, 0.3833], ["In", 0.2481, 0.5036, 0.3777], ["In", 0.512, 0.2542, 0.3816], ["In", 0.7526, 0.0067, 0.3825], ["In", 0.5111, 0.7562, 0.3791], ["In", 0.7544, 0.5083, 0.3837], ["P", 0.125, 0.125, 0.3331], ["As", 0.375, 0.375, 0.3331], ["P", 0.125, 0.625, 0.3331], ["As", 0.375, 0.875, 0.3331], ["P", 0.625, 0.125, 0.3331], ["As", 0.875, 0.375, 0.3331], ["P", 0.625, 0.625, 0.3331], ["As", 0.875, 0.875, 0.3331], ["In", 0.004, 0.0, 0.2855], ["In", 0.246, 0.25, 0.2855], ["In", 0.004, 0.5, 0.2855], ["In", 0.246, 0.75, 0.2855], ["In", 0.504, 0.0, 0.2855], ["In", 0.746, 0.25, 0.2855], ["In", 0.504, 0.5, 0.2855], ["In", 0.746, 0.75, 0.2855], ["P", 0.125, 0.375, 0.2379], ["As", 0.375, 0.125, 0.2379], ["P", 0.125, 0.875, 0.2379], ["As", 0.375, 0.625, 0.2379], ["P", 0.625, 0.375, 0.2379], ["As", 0.875, 0.125, 0.2379], ["P", 0.625, 0.875, 0.2379], ["As", 0.875, 0.625, 0.2379], ["In", 0.004, 0.25, 0.1904], ["In", 0.246, 0.0, 0.1904], ["In", 0.004, 0.75, 0.1904], ["In", 0.246, 0.5, 0.1904], ["In", 0.504, 0.25, 0.1904], ["In", 0.746, 0.0, 0.1904], ["In", 0.504, 0.75, 0.1904], ["In", 0.746, 0.5, 0.1904], ["P", 0.125, 0.125, 0.1428], ["As", 0.375, 0.375, 0.1428], ["P", 0.125, 0.625, 0.1428], ["As", 0.375, 0.875, 0.1428], ["P", 0.625, 0.125, 0.1428], ["As", 0.875, 0.375, 0.1428], ["P", 0.625, 0.625, 0.1428], ["As", 0.875, 0.875, 0.1428], ["In", 0.0023, 0.996, 0.0925], ["In", 0.2539, 0.2415, 0.0975], ["In", 0.0045, 0.4975, 0.0944], ["In", 0.2465, 0.7497, 0.0937], ["In", 0.507, 0.9978, 0.0957], ["In", 0.7461, 0.2554, 0.093], ["In", 0.5093, 0.5, 0.0947], ["In", 0.7524, 0.743, 0.0945], ["P", 0.1339, 0.365, 0.0521], ["As", 0.3815, 0.1268, 0.0465], ["P", 0.1254, 0.8725, 0.0434], ["As", 0.3741, 0.6165, 0.0471], ["P", 0.6455, 0.3987, 0.0445], ["As", 0.8797, 0.1312, 0.0424], ["P", 0.6411, 0.8825, 0.0506], ["As", 0.8762, 0.6152, 0.0427], ["In", 0.0406, 0.2383, 0.9992], ["In", 0.2508, 0.0041, 0.998], ["In", 0.0353, 0.7124, 0.9993], ["In", 0.2531, 0.4764, 0.0006], ["In", 0.5023, 0.2799, 0.0091], ["In", 0.7152, 0.0488, 0.9971], ["In", 0.4981, 0.7699, 0.0124], ["In", 0.7839, 0.4983, 0.9761], ["O", 0.5122, 0.9304, 0.605], ["O", 0.4044, 0.5425, 0.8998], ["Hf", 0.6088, 0.5628, 0.5735], ["O", 0.426, 0.8384, 0.7901], ["O", 0.2787, 0.696, 0.7259], ["Hf", 0.0596, 0.4932, 0.9207], ["Hf", 0.2332, 0.4042, 0.7989], ["Hf", 0.2668, 0.7076, 0.6497], ["O", 0.1448, 0.1304, 0.965], ["O", 0.4882, 0.6856, 0.844], ["O", 0.3674, 0.2997, 0.8096], ["Hf", 0.1202, 0.642, 0.7338], ["Hf", 0.085, 0.5149, 0.6168], ["Hf", 0.3833, 0.0676, 0.5824], ["Hf", 0.4787, 0.8123, 0.5574], ["O", 0.0531, 0.7879, 0.7411], ["O", 0.1687, 0.654, 0.5987], ["Hf", 0.2797, 0.9299, 0.8067], ["O", 0.693, 0.7613, 0.7858], ["O", 0.4095, 0.1404, 0.7304], ["Hf", 0.4476, 0.1786, 0.8472], ["O", 0.1599, 0.5736, 0.6761], ["Hf", 0.2871, 0.6188, 0.8632], ["O", 0.3827, 0.0378, 0.833], ["O", 0.1962, 0.4015, 0.9413], ["O", 0.901, 0.0993, 0.8343], ["Hf", 0.664, 0.175, 0.5692], ["Hf", 0.9683, 0.4317, 0.7687], ["O", 0.4365, 0.963, 0.5309], ["O", 0.0704, 0.967, 0.8994], ["Hf", 0.8514, 0.5208, 0.6794], ["O", 0.9521, 0.4139, 0.8736], ["O", 0.1684, 0.0524, 0.8312], ["O", 0.3857, 0.3611, 0.5024], ["O", 0.2388, 0.9469, 0.7468], ["O", 0.6252, 0.987, 0.7888], ["Hf", 0.685, 0.6807, 0.7324], ["Hf", 0.9215, 0.7866, 0.6444], ["Hf", 0.1822, 0.1037, 0.9017], ["O", 0.6248, 0.5989, 0.5111], ["O", 0.0807, 0.3079, 0.7904], ["Hf", 0.8004, 0.0531, 0.6542], ["O", 0.8956, 0.4101, 0.4996], ["Hf", 0.7881, 0.4616, 0.8586], ["O", 0.3455, 0.5425, 0.8064], ["O", 0.5036, 0.3092, 0.893], ["Hf", 0.6068, 0.8481, 0.6445], ["O", 0.5971, 0.9755, 0.9602], ["Hf", 0.9007, 0.9777, 0.8854], ["O", 0.3074, 0.2166, 0.8892], ["O", 0.7514, 0.2936, 0.542], ["O", 0.9515, 0.871, 0.5911], ["Hf", 0.5748, 0.0708, 0.737], ["O", 0.5812, 0.7113, 0.6027], ["Hf", 0.3345, 0.0124, 0.6919], ["O", 0.9755, 0.3361, 0.9509], ["O", 0.4758, 0.9434, 0.7206], ["O", 0.6684, 0.7704, 0.8786], ["O", 0.2813, 0.204, 0.565], ["O", 0.0934, 0.8179, 0.654], ["O", 0.2338, 0.4466, 0.8625], ["O", 0.5018, 0.7347, 0.9458], ["Hf", 0.1168, 0.1787, 0.5524], ["O", 0.9932, 0.2815, 0.5758], ["O", 0.6519, 0.8244, 0.536], ["O", 0.5988, 0.2399, 0.7144], ["O", 0.7653, 0.5248, 0.583], ["O", 0.0138, 0.5088, 0.5575], ["O", 0.8245, 0.4152, 0.7983], ["O", 0.9666, 0.5611, 0.7258], ["Hf", 0.3422, 0.3775, 0.9104], ["Hf", 0.4243, 0.7771, 0.7296], ["O", 0.7954, 0.6953, 0.6826], ["Hf", 0.7816, 0.9233, 0.556], ["O", 0.5013, 0.8977, 0.8793], ["O", 0.7487, 0.9703, 0.8531], ["O", 0.2766, 0.7528, 0.908], ["Hf", 0.5797, 0.8361, 0.8207], ["O", 0.5635, 0.405, 0.5949], ["Hf", 0.9154, 0.2597, 0.8994], ["O", 0.2908, 0.9939, 0.928], ["O", 0.8064, 0.884, 0.9271], ["O", 0.6002, 0.1126, 0.8768], ["O", 0.576, 0.4049, 0.7753], ["O", 0.1418, 0.3667, 0.6516], ["O", 0.5684, 0.7538, 0.6938], ["Hf", 0.3089, 0.4298, 0.673], ["O", 0.7067, 0.4074, 0.6745], ["O", 0.0612, 0.0235, 0.5436], ["O", 0.7423, 0.5301, 0.7356], ["O", 0.7599, 0.868, 0.6221], ["O", 0.1233, 0.5774, 0.9756], ["O", 0.6596, 0.1912, 0.6324], ["O", 0.8406, 0.1165, 0.9214], ["Hf", 0.4508, 0.297, 0.7502], ["O", 0.2093, 0.7951, 0.8338], ["O", 0.3949, 0.3772, 0.9722], ["O", 0.3497, 0.8431, 0.6735], ["O", 0.0575, 0.2011, 0.8772], ["Hf", 0.0089, 0.2629, 0.6408], ["O", 0.3591, 0.7365, 0.5945], ["O", 0.3768, 0.7353, 0.5151], ["O", 0.3945, 0.0912, 0.6433], ["O", 0.5222, 0.6405, 0.7553], ["Hf", 0.1015, 0.9586, 0.61], ["O", 0.2504, 0.9649, 0.5871], ["O", 0.4412, 0.5276, 0.5494], ["O", 0.6306, 0.2013, 0.9718], ["O", 0.128, 0.2032, 0.4925], ["O", 0.9278, 0.4162, 0.632], ["Hf", 0.3931, 0.3563, 0.5689], ["O", 0.1822, 0.6163, 0.5045], ["O", 0.9587, 0.6211, 0.6396], ["Hf", 0.7219, 0.3488, 0.7409], ["Hf", 0.0992, 0.798, 0.8871], ["Hf", 0.6482, 0.2511, 0.9124], ["Hf", 0.8461, 0.7131, 0.9077], ["O", 0.5511, 0.1854, 0.7958], ["Hf", 0.5697, 0.6392, 0.9001], ["Hf", 0.8754, 0.4114, 0.5634], ["O", 0.9225, 0.9425, 0.6778], ["O", 0.7539, 0.3856, 0.9233], ["Hf", 0.2889, 0.6138, 0.5553], ["O", 0.7978, 0.0682, 0.5903], ["O", 0.3716, 0.8738, 0.9899], ["Hf", 0.0453, 0.1423, 0.8073], ["O", 0.2892, 0.3801, 0.7377], ["O", 0.9171, 0.5701, 0.9393], ["O", 0.8635, 0.882, 0.5049], ["O", 0.6222, 0.5137, 0.8557], ["O", 0.8905, 0.1796, 0.6699], ["O", 0.366, 0.5757, 0.655], ["O", 0.7601, 0.2644, 0.8603], ["Hf", 0.7197, 0.1215, 0.8212], ["O", 0.2514, 0.4562, 0.5806], ["O", 0.8909, 0.3676, 0.7194], ["O", 0.4981, 0.1957, 0.5638], ["O", 0.7074, 0.6219, 0.9372], ["O", 0.121, 0.6208, 0.8826], ["O", 0.6742, 0.0479, 0.5257], ["O", 0.4672, 0.3995, 0.6989], ["O", 0.0023, 0.7656, 0.9383], ["O", 0.667, 0.9961, 0.6866], ["O", 0.1181, 0.526, 0.7814], ["Hf", 0.3898, 0.8589, 0.9267], ["Hf", 0.651, 0.9364, 0.9047], ["Hf", 0.5696, 0.3266, 0.6533], ["O", 0.0768, 0.1235, 0.6167], ["Hf", 0.0724, 0.9379, 0.7157], ["O", 0.1722, 0.0097, 0.6722], ["O", 0.7591, 0.1947, 0.767], ["O", 0.8392, 0.6128, 0.8585], ["Hf", 0.5121, 0.5424, 0.805], ["O", 0.0296, 0.0595, 0.7549], ["O", 0.3895, 0.3273, 0.6328], ["O", 0.9434, 0.8171, 0.864]]}, "structure_after_r2scan": {"lattice_angstrom": [[12.012, 0.0, 0.0], [0.0, 12.012, 0.0], [0.0, 0.0, 31.551]], "sites_fractional": [["In", 0.9842, 0.9749, 0.4826], ["In", 0.259, 0.267, 0.4654], ["In", 0.0226, 0.5161, 0.4875], ["In", 0.2479, 0.7362, 0.4646], ["In", 0.5303, 0.0031, 0.4815], ["In", 0.776, 0.2894, 0.4727], ["In", 0.4829, 0.4947, 0.4802], ["In", 0.7178, 0.7376, 0.4825], ["P", 0.1219, 0.3929, 0.4278], ["As", 0.3901, 0.1198, 0.4312], ["P", 0.1218, 0.8784, 0.431], ["As", 0.3833, 0.6151, 0.422], ["P", 0.6216, 0.3819, 0.4307], ["As", 0.8783, 0.1244, 0.4338], ["P", 0.6241, 0.8714, 0.4289], ["As", 0.8761, 0.6302, 0.4377], ["In", 0.0069, 0.2522, 0.3837], ["In", 0.2501, 0.0034, 0.3825], ["In", 0.9987, 0.7482, 0.3832], ["In", 0.2437, 0.4992, 0.3779], ["In", 0.508, 0.2513, 0.3816], ["In", 0.748, 0.0028, 0.3828], ["In", 0.5069, 0.7526, 0.3792], ["In", 0.7511, 0.506, 0.384], ["P", 0.125, 0.125, 0.3331], ["As", 0.375, 0.375, 0.3331], ["P", 0.125, 0.625, 0.3331], ["As", 0.375, 0.875, 0.3331], ["P", 0.625, 0.125, 0.3331], ["As", 0.875, 0.375, 0.3331], ["P", 0.625, 0.625, 0.3331], ["As", 0.875, 0.875, 0.3331], ["In", 0.004, 0.0, 0.2855], ["In", 0.246, 0.25, 0.2855], ["In", 0.004, 0.5, 0.2855], ["In", 0.246, 0.75, 0.2855], ["In", 0.504, 0.0, 0.2855], ["In", 0.746, 0.25, 0.2855], ["In", 0.504, 0.5, 0.2855], ["In", 0.746, 0.75, 0.2855], ["P", 0.125, 0.375, 0.2379], ["As", 0.375, 0.125, 0.2379], ["P", 0.125, 0.875, 0.2379], ["As", 0.375, 0.625, 0.2379], ["P", 0.625, 0.375, 0.2379], ["As", 0.875, 0.125, 0.2379], ["P", 0.625, 0.875, 0.2379], ["As", 0.875, 0.625, 0.2379], ["In", 0.004, 0.25, 0.1904], ["In", 0.246, 0.0, 0.1904], ["In", 0.004, 0.75, 0.1904], ["In", 0.246, 0.5, 0.1904], ["In", 0.504, 0.25, 0.1904], ["In", 0.746, 0.0, 0.1904], ["In", 0.504, 0.75, 0.1904], ["In", 0.746, 0.5, 0.1904], ["P", 0.125, 0.125, 0.1428], ["As", 0.375, 0.375, 0.1428], ["P", 0.125, 0.625, 0.1428], ["As", 0.375, 0.875, 0.1428], ["P", 0.625, 0.125, 0.1428], ["As", 0.875, 0.375, 0.1428], ["P", 0.625, 0.625, 0.1428], ["As", 0.875, 0.875, 0.1428], ["In", 0.9988, 0.9966, 0.0922], ["In", 0.2529, 0.2417, 0.0972], ["In", 0.9991, 0.5019, 0.0947], ["In", 0.246, 0.7496, 0.0931], ["In", 0.5095, 0.9957, 0.0946], ["In", 0.7453, 0.2541, 0.0927], ["In", 0.5061, 0.5037, 0.0938], ["In", 0.7463, 0.7476, 0.0937], ["P", 0.1282, 0.367, 0.0537], ["As", 0.3727, 0.1191, 0.0456], ["P", 0.1177, 0.8686, 0.0431], ["As", 0.3716, 0.6186, 0.044], ["P", 0.6372, 0.3926, 0.0432], ["As", 0.8735, 0.1305, 0.0416], ["P", 0.6434, 0.8871, 0.047], ["As", 0.8645, 0.6109, 0.0428], ["In", 0.0336, 0.2431, 0.0004], ["In", 0.2344, 0.0025, 0.9965], ["In", 0.0241, 0.707, 0.9994], ["In", 0.2406, 0.4765, 0.0008], ["In", 0.4882, 0.2751, 0.0091], ["In", 0.7234, 0.0714, 0.9848], ["In", 0.4893, 0.782, 0.0117], ["In", 0.7692, 0.4855, 0.9772], ["O", 0.4915, 0.9254, 0.6041], ["O", 0.376, 0.5318, 0.9076], ["Hf", 0.5915, 0.5584, 0.5736], ["O", 0.4072, 0.8377, 0.7923], ["O", 0.2529, 0.6953, 0.7273], ["Hf", 0.0441, 0.4891, 0.9195], ["Hf", 0.2018, 0.3986, 0.7982], ["Hf", 0.2446, 0.7071, 0.6482], ["O", 0.1245, 0.1281, 0.9638], ["O", 0.4427, 0.6655, 0.8493], ["O", 0.3283, 0.2889, 0.8065], ["Hf", 0.0942, 0.6382, 0.7326], ["Hf", 0.0585, 0.5186, 0.6169], ["Hf", 0.3641, 0.0616, 0.58], ["Hf", 0.4631, 0.8064, 0.5568], ["O", 0.0211, 0.7823, 0.7364], ["O", 0.1494, 0.6496, 0.5968], ["Hf", 0.2553, 0.9301, 0.8054], ["O", 0.6647, 0.7649, 0.7844], ["O", 0.3774, 0.1433, 0.7238], ["Hf", 0.4154, 0.1781, 0.8443], ["O", 0.1349, 0.5769, 0.6747], ["Hf", 0.2741, 0.6053, 0.866], ["O", 0.3541, 0.0333, 0.8354], ["O", 0.1638, 0.3849, 0.9439], ["O", 0.8656, 0.0691, 0.8327], ["Hf", 0.6469, 0.1735, 0.5681], ["Hf", 0.9418, 0.4251, 0.7658], ["O", 0.4208, 0.9564, 0.5293], ["O", 0.0372, 0.961, 0.8974], ["Hf", 0.8218, 0.5181, 0.6776], ["O", 0.9327, 0.4038, 0.8762], ["O", 0.14, 0.0539, 0.829], ["O", 0.3771, 0.356, 0.5008], ["O", 0.2119, 0.9437, 0.7453], ["O", 0.6103, 0.99, 0.7873], ["Hf", 0.6587, 0.6803, 0.7323], ["Hf", 0.8972, 0.787, 0.644], ["Hf", 0.1497, 0.0971, 0.9004], ["O", 0.6131, 0.5969, 0.5117], ["O", 0.0495, 0.3001, 0.7894], ["Hf", 0.7742, 0.0535, 0.653], ["O", 0.8821, 0.4079, 0.4982], ["Hf", 0.7719, 0.4551, 0.858], ["O", 0.3208, 0.5278, 0.8068], ["O", 0.467, 0.3165, 0.8885], ["Hf", 0.5846, 0.8459, 0.6447], ["O", 0.5916, 0.9863, 0.9604], ["Hf", 0.8673, 0.9609, 0.8857], ["O", 0.2775, 0.2077, 0.889], ["O", 0.7347, 0.2919, 0.5405], ["O", 0.9264, 0.8681, 0.5895], ["Hf", 0.5454, 0.0717, 0.7357], ["O", 0.5634, 0.7075, 0.6026], ["Hf", 0.3072, 0.0096, 0.6897], ["O", 0.9393, 0.3325, 0.9568], ["O", 0.4452, 0.9447, 0.723], ["O", 0.6399, 0.7433, 0.873], ["O", 0.2645, 0.1998, 0.5617], ["O", 0.0706, 0.8159, 0.6507], ["O", 0.2079, 0.4371, 0.8643], ["O", 0.5071, 0.7569, 0.9423], ["Hf", 0.0987, 0.1774, 0.5503], ["O", 0.9742, 0.2799, 0.5734], ["O", 0.6371, 0.8229, 0.5358], ["O", 0.5745, 0.2373, 0.7127], ["O", 0.7468, 0.5207, 0.5842], ["O", 0.9928, 0.5096, 0.5566], ["O", 0.801, 0.4133, 0.7974], ["O", 0.9425, 0.553, 0.7224], ["Hf", 0.3101, 0.3646, 0.9126], ["Hf", 0.3989, 0.7766, 0.7315], ["O", 0.7676, 0.6938, 0.6815], ["Hf", 0.7671, 0.9213, 0.5559], ["O", 0.4797, 0.8971, 0.8794], ["O", 0.6978, 0.9536, 0.8612], ["O", 0.2545, 0.7439, 0.9068], ["Hf", 0.5666, 0.8513, 0.8223], ["O", 0.5444, 0.3981, 0.5933], ["Hf", 0.8861, 0.2559, 0.905], ["O", 0.2565, 0.9823, 0.9252], ["O", 0.7856, 0.8586, 0.9297], ["O", 0.5712, 0.1343, 0.8684], ["O", 0.5445, 0.3989, 0.7755], ["O", 0.1196, 0.3684, 0.6495], ["O", 0.5418, 0.7556, 0.6948], ["Hf", 0.2851, 0.4269, 0.6716], ["O", 0.6771, 0.4082, 0.6729], ["O", 0.0362, 0.0238, 0.5428], ["O", 0.7137, 0.5284, 0.735], ["O", 0.7372, 0.8699, 0.6221], ["O", 0.1146, 0.5754, 0.9733], ["O", 0.6412, 0.1869, 0.6316], ["O", 0.8237, 0.1004, 0.9258], ["Hf", 0.4174, 0.2931, 0.7485], ["O", 0.1784, 0.8054, 0.8331], ["O", 0.3705, 0.3651, 0.9734], ["O", 0.3276, 0.8403, 0.6733], ["O", 0.0186, 0.1901, 0.8772], ["Hf", 0.9894, 0.2607, 0.6386], ["O", 0.3401, 0.7329, 0.5937], ["O", 0.3635, 0.7299, 0.5142], ["O", 0.3716, 0.0831, 0.6406], ["O", 0.4961, 0.6375, 0.7559], ["Hf", 0.079, 0.9583, 0.608], ["O", 0.2269, 0.9619, 0.5843], ["O", 0.4264, 0.5249, 0.5481], ["O", 0.6098, 0.2101, 0.9655], ["O", 0.116, 0.1942, 0.49], ["O", 0.9052, 0.4129, 0.6305], ["Hf", 0.3754, 0.3516, 0.5672], ["O", 0.1683, 0.6138, 0.5028], ["O", 0.9316, 0.6202, 0.6382], ["Hf", 0.6913, 0.3486, 0.741], ["Hf", 0.0766, 0.7918, 0.8854], ["Hf", 0.6136, 0.2622, 0.9069], ["Hf", 0.8331, 0.6958, 0.9094], ["O", 0.5063, 0.1765, 0.7893], ["Hf", 0.5481, 0.623, 0.9], ["Hf", 0.857, 0.4092, 0.5623], ["O", 0.8985, 0.9415, 0.6768], ["O", 0.7309, 0.3843, 0.9214], ["Hf", 0.2721, 0.6091, 0.5543], ["O", 0.7808, 0.0679, 0.5893], ["O", 0.359, 0.8748, 0.986], ["Hf", 0.0106, 0.1351, 0.8078], ["O", 0.2582, 0.3805, 0.7364], ["O", 0.9013, 0.5599, 0.9409], ["O", 0.8469, 0.8785, 0.5037], ["O", 0.6029, 0.5076, 0.8546], ["O", 0.8725, 0.1754, 0.6675], ["O", 0.3405, 0.573, 0.654], ["O", 0.7467, 0.2561, 0.862], ["Hf", 0.6964, 0.1127, 0.8226], ["O", 0.2357, 0.4508, 0.5764], ["O", 0.8578, 0.3635, 0.7179], ["O", 0.4809, 0.188, 0.5629], ["O", 0.6885, 0.6122, 0.9373], ["O", 0.0991, 0.6158, 0.8809], ["O", 0.6593, 0.0473, 0.5247], ["O", 0.4411, 0.396, 0.6977], ["O", 0.9865, 0.7568, 0.9384], ["O", 0.6399, 0.9944, 0.6856], ["O", 0.0896, 0.5208, 0.78], ["Hf", 0.3623, 0.8564, 0.9229], ["Hf", 0.6225, 0.8834, 0.9157], ["Hf", 0.5449, 0.3213, 0.6525], ["O", 0.0639, 0.1257, 0.6145], ["Hf", 0.0464, 0.936, 0.7151], ["O", 0.1445, 0.0075, 0.6708], ["O", 0.7278, 0.2001, 0.771], ["O", 0.8277, 0.6027, 0.8583], ["Hf", 0.4861, 0.5393, 0.8047], ["O", 0.0001, 0.0545, 0.7549], ["O", 0.3677, 0.324, 0.6313], ["O", 0.917, 0.8058, 0.8644]]}, "definitions": "The barrier for holes is the channel's valence edge less the insulator's, and that for electrons is the insulator's conduction edge less the channel's. By our own rule, the glass's valence edge passes over one filled level for every 20 anions, which in oxides usually puts it 0.2 to 0.7 eV under the highest, and with nitrogen can put it further. Its conduction edge passes over up to as many empty levels that are spread over fewer than ten atoms.", "run_times": ["r²SCAN and HSE06 on the channel's crystal in our DFT code (8 atoms): 118 s on 16 vCPUs (AMD EPYC).", "melt, quench and vibrations of the glass with PET-MAD, 6 runs (99 atoms): 858 to 1,550 s each on 4 vCPUs (AMD EPYC, Intel Xeon).", "r²SCAN relaxation of the glass in our DFT code, 6 runs (99 atoms): 121 to 575 s each on 16 vCPUs (AMD EPYC, Intel Xeon).", "levels of the glass in our DFT code, once with HSE06 and twice with dielectric-dependent PBE0, 6 runs (99 atoms): 457 to 883 s each on 16 vCPUs (AMD EPYC, Intel Xeon).", "melt and quench of the insulator on the channel with PET-MAD, 10 runs (244 atoms): 609 to 1,620 s each on 16 vCPUs (AMD EPYC, Intel Xeon).", "r²SCAN relaxation of the stack in our DFT code, 10 runs (244 atoms): 411 to 1,576 s each on 16 vCPUs (AMD EPYC, Intel Xeon)."]}